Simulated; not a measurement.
{"formula": "LaAlNpO6", "space_group": "P-31c", "property": "effective masses", "method": {"name": "r²SCAN without spin–orbit coupling or phonons, as the bare bands' conductivity masses, averaged over each edge's carriers at 300 K", "program": "The DFT code and BoltzTraP2 26.3.1"}, "notes": ["A carrier's mass is the harmonic mean over directions.", "The distance to the next band is the least at one k-point, among the states within 0.1 eV of the edge.", "A density-of-states mass is that of one band with both spins which would hold as many carriers.", "The moments are held in their order, which a real crystal may have lost at 300 K. Another order, even of nearly the same energy, can halve or double a heavy mass.", "Values are capped at 50 mₑ. A heavier mass is only rough, and the interpolation's noise can make it far too light.", "In reality an actinide's 5f bands are much changed by spin–orbit coupling and by correlation, which are left out, so the figures for any edge that is made of them are only a rough guide.", "Coordinates of k are in the reciprocal axes of the conventional cell.", "The remaining notes are on the crystal's structure and ground state.", "A partly filled 5f shell has several states in r²SCAN, and a calculation can end in one that is up to 0.1 eV per atom above the lowest, with another gap and another ranking of the magnetic orders.", "The ground state's moments on neptunium are the spins alone, without the orbital moments that spin–orbit coupling brings. The real moments on neptunium, and their order, may be quite different, or they may vanish.", "r²SCAN puts the filled 5f levels of neptunium too high and the empty ones too low, so the real gap may be much wider than r²SCAN's, as it was by 1.5 to 2 eV in our tests of three dioxides.", "With spin–orbit coupling a gap in r²SCAN is usually too narrow, so it needn't be nearer the real one than the gap without.", "r²SCAN can choose the wrong magnetic order, or give one to a crystal that really has none."], "caution": "Some of these results are doubtful; see the notes after them.", "values": {"electron_mass_mₑ": 12, "electron_masses_by_direction_mₑ": {"in the ab plane": 9.0, "along c": 33}, "electron_density_of_states_mass_mₑ": 16, "effective_density_of_conduction_states_at_300_K_per_cm3": 1.6e+21, "conduction_bottom_at": "near k = (0.25, 0.04, 0)", "distance_to_the_next_conduction_band_of_its_spin_eV": 0.0, "distance_to_the_conduction_bottom_of_the_other_spin_eV": 0.14, "hole_mass_mₑ": "over 50", "hole_masses_by_direction_mₑ": {"in the ab plane": "over 50", "along c": 27}, "hole_density_of_states_mass_mₑ": 20, "effective_density_of_valence_states_at_300_K_per_cm3": 2.3e+21, "valence_top_at": "Γ", "distance_to_the_next_valence_band_of_its_spin_eV": 0.0, "distance_to_the_valence_top_of_the_other_spin_eV": 0.51}, "structure": {"cell": {"a": 5.253, "c": 10.439}, "sites": [["La", "2b", 0, 0, 0], ["Al", "2c", "1/3", "2/3", 0.25], ["Np", "2d", "2/3", "1/3", 0.25], ["O", "12i", 0.0195, 0.3752, 0.1461]], "relaxed_in": "r²SCAN", "starting_structure": "a calculated one from the Alexandria database"}, "ground_state": {"method": "r²SCAN", "program": "dft", "energy_above_hull_meV_per_atom": 44, "magnetic_order": "ferromagnetic", "kind_of_order_is_decided_in_this_method": false}, "notes_on_the_results": {"notes": ["Holes, whose edge lies at Γ: 95 mₑ in the ab plane and 26.7 along c, with a harmonic mean of 51. Their density-of-states mass, that of one band with both spins which would hold as many carriers as all their valleys do, is 20.5 mₑ. At the edge's own wavevector, the next band of its spin lies 0.13 eV lower. Among the states within 0.1 eV of the edge, that vertical distance falls to zero. The other spin's edge lies about 0.51 eV lower.", "The gap of these bands, 2.06 eV, is well under HSE06's, 3.64, so their edges may be other states than the real ones, or have other shapes.", "The remaining notes are on the crystal's structure and ground state.", "The magnetic order is undecided, since the lowest states are too close to rank with confidence."], "on_the_method": {"known_error": "We have no test on magnets or on bands as narrow as its electrons' and holes', whose masses depend strongly on the functional, and whose real carriers often hop as small polarons."}}, "run_times": {"this_property": ["r²SCAN single point with band energies, 6 runs (18 atoms, 196 k-points, spin-polarised): from 30 s (bands at 1 k-point) to 2.0 min (bands at 320 k-points) on 16 vCPUs (Intel Xeon), summing to 6.8 min.", "BoltzTraP2, band interpolation and Boltzmann transport (18 atoms, 15 bands, 127 irreducible k-points): 7 s on 4 vCPUs (AMD EPYC).", "Together these used 1.8 vCPU-hours."]}}